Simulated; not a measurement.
{"formula": "Ba2PbB6O12", "space_group": "R-3c", "property": "electronic permittivity and Born charges", "method": {"name": "HSE06 perturbation theory, with the ions held, on the structure from r²SCAN", "program": "dft", "known_error": "In our tests of HSE06 on 19 crystals without moments, the electronic permittivity was typically 2% from the measured one, and at worst 35% too low."}, "notes": ["The indices and the reflectance, at normal incidence, hold well below the gap and above the vibrations, and the polarisability is by Clausius and Mossotti's relation. A single permittivity is a mean over directions, and the single index and the reflectance follow from the mean electronic permittivity. The principal indices are listed lowest first, and the birefringence is their spread.", "Tensors have x along a and y in the plane of a and b, and a Born tensor is that of the atom at its site's listed position, with a row for each direction of the field. An element's sites are numbered in the structure's order.", "The structure's stability wasn't tested in HSE06.", "The values leave out spin–orbit coupling.", "The remaining notes are on the crystal's structure and ground state.", "The gap in r²SCAN is typically 20 to 30% too narrow, by our tests.", "With spin–orbit coupling a gap in r²SCAN is usually too narrow, so it needn't be nearer the real one than the gap without."], "values": {"electronic_permittivity": 2.85, "refractive_index": 1.69, "principal_refractive_indices": [1.616, 1.724, 1.724], "birefringence": 0.108, "reflectance_below_the_gap": 0.066, "electronic_polarisability_Å3_per_formula_unit": 25.6, "electronic_permittivity_tensor": [[2.97, 0, 0], [0, 2.97, 0], [0, 0, 2.61]], "born_charges_e": [{"site": "Ba", "mean": 2.69, "tensor": [[2.81, -0.06, 0], [0.06, 2.81, 0], [0, 0, 2.44]]}, {"site": "Pb", "mean": 3.12, "tensor": [[2.69, 0, 0], [0, 2.69, 0], [0, 0, 3.99]]}, {"site": "B", "mean": 2.14, "tensor": [[2.39, -0.13, 0.02], [-0.5, 3.28, 0.17], [0.09, -0.15, 0.74]]}, {"site": "O1", "mean": -1.93, "tensor": [[-2.43, 0.41, 0.08], [0.53, -1.8, -0.34], [0.2, -0.39, -1.54]]}, {"site": "O2", "mean": -1.63, "tensor": [[-2.65, -0.55, 0.07], [-0.37, -1.56, 0.07], [-0.02, 0.02, -0.67]]}]}, "structure": {"cell": {"a": 7.225, "c": 37.337}, "sites": [["Ba", "12c", 0, 0, 0.1484], ["Pb", "6a", 0, 0, 0.25], ["B", "36f", 0.0389, 0.2134, 0.4599], ["O", "36f", 0.0067, 0.2638, 0.7961], ["O", "36f", 0.0372, 0.2069, 0.5413]], "relaxed_in": "r²SCAN", "starting_structure": "a calculated one from the Materials Project"}, "ground_state": {"method": "r²SCAN", "program": "dft", "energy_above_hull_meV_per_atom": 9, "magnetic_order": "none"}, "run_times": {"this_property": ["HSE06 single point (42 atoms, 4 k-points): 13 s on 16 vCPUs (AMD EPYC).", "HSE06 DFPT permittivity and Born charges with their ground state (42 atoms, 4 k-points, further k-points of its own for the field's response): 46 s on 16 vCPUs (AMD EPYC).", "Together these used 16 vCPU-minutes."]}}